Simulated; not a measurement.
{"formula": "Ti2NbMo2", "space_group": "R-3m", "property": "phonon-limited electrical resistivity", "method": {"name": "An attempt at harmonic phonons and their coupling to the electrons by linear response in r²SCAN, without spin–orbit coupling, and then at the Boltzmann equation, whose result our own script scales to the converged plasma energy", "program": "dft", "known_error": "In our tests it gave 0.35 to 1.6 times the measured resistivities of 37 compounds, and typically 0.85 times."}, "notes": ["Its metals are perfectly ordered here, and a real alloy of them may not be. The resistivity is the ordered model's. Scattering by disorder is left out, and can far outweigh the phonons', so the disordered alloy's may be many times higher.", "The DFT code relaxed the crystal again in r²SCAN, where its volume is the same. Linear response gave its harmonic phonons and their coupling to the electrons, on a mesh that stands for a supercell 11 Å wide. The electrons' smearing of 0.4 eV, with which the phonons were calculated, can hide a weak charge-density wave. For the sums over the Fermi surface, the phonons and their coupling were interpolated onto a much denser mesh.", "Spin fluctuations are left out, and if they are strong here they would add to the resistivity."], "caution": "Some of these results are doubtful; see the notes after them.", "values": {"resistivity_300K_microohm_cm": null}, "structure": {"cell": {"a": 4.509, "c": 13.996}, "sites": [["Ti", "6c", 0, 0, 0.2096], ["Nb", "3a", 0, 0, 0], ["Mo", "6c", 0, 0, 0.407]], "relaxed_in": "r²SCAN", "starting_structure": "a calculated one from the Open Quantum Materials Database"}, "ground_state": {"method": "r²SCAN", "program": "dft", "energy_above_hull_meV_per_atom": 0, "magnetic_order": "ferromagnetic", "kind_of_order_is_decided_in_this_method": false}, "notes_on_the_results": {"notes": ["No value is given. The ground state has moments, which a run in PBEsol didn't keep, and this calculation is of the crystal without them.", "The run's numbers follow all the same. They may be far off.", "By the Boltzmann equation, phonons give a perfect crystal 47.1 μΩ cm at 300 K, as the inverse of its mean conductivity. It is 50.2 in the plane of a and b, and 41.9 along c.", "Carriers, in r²SCAN: a plasma energy of 4.08 eV, 1.22 states per eV per atom at the Fermi level, and a root mean square speed of 0.29 × 10⁶ m/s. The plasma energy is a root mean square over directions. It is 4.02 in the plane of a and b, and 4.20 along c. The density of states is averaged over much less than 0.1 eV, and a mean over that range differs from it.", "Scattering: λ = 0.70, and λ_tr = 0.72 with each collision counted by how much it turns the current. Half of λ_tr comes from phonons under 21.4 meV. The lifetime, by Drude's formula, is 6.25 fs.", "In μΩ cm, the resistivity is 1207 λ_tr over the square of the plasma energy in eV, times 0.94 for how fully 300 K excites the phonons, and times 0.96 for the rest: the current favours the states that scatter least, and the bands change within kT of the Fermi level. With only the temperature and the phonons' excitation changed, as in Ziman's formula, it rises by 0.372% per K at 300 K, and falls to 6.10 μΩ cm at 77 K, where that formula errs high. Half of the resistivity at 77 K comes from phonons under 18.7 meV.", "The mean free path, weighted by the current, is 2.53 nm. That is so short that a real crystal's resistivity would begin to saturate, below this value. A square wire 8 nm wide along c, the best of three directions at right angles, would have 53.3 μΩ cm, if its walls scatter every electron diffusely. Wires in other directions may differ: in our two tests on cubic metals, they gave up to 7% more in NiAl, and about twice as much in ReO₃.", "By Drude's formula, the resistivity is scaled from the plasma energy on the Fermi surface's mesh to the converged one. The mean free path isn't scaled, and its change with the mesh isn't given. With an eighth of the points on the mesh for the Fermi surface, the resistivity comes out within 1%, and the wire's differs by under 1%. The full mesh's density of states is within 3% of the converged one. The phonons' own mesh wasn't refined. At q = (0, 0, 1.5) and q = (0.5, 0, 0.5) in the reciprocal axes of the cell that is given, where a distortion would double the primitive cell, the phonons are merely interpolated, so an instability there could be missed.", "The remaining notes are on the crystal's structure and ground state.", "The magnetic order is undecided, since the lowest states are too close to rank with confidence. DFT often gives a metal weak moments that the real one lacks, so this one's may not be real."]}, "run_times": {"this_property": ["r²SCAN single point, 2 runs (5 atoms): 4 s (100 k-points) and 10 s (11×11×11 k-mesh) on 4 vCPUs (Intel Xeon).", "r²SCAN relaxation (5 atoms, 448 k-points, 4 steps): 10 s on 4 vCPUs (Intel Xeon).", "r²SCAN DFPT electron–phonon coupling with its ground state, Boltzmann resistivity and Eliashberg equations (5 atoms, 432 k-points, 16-point q-mesh, 8,192-point fine k- and q-mesh): 11 min on 16 vCPUs (AMD EPYC).", "Together these used 3.0 vCPU-hours."]}}